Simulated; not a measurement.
{"formula": "LaMo6S8", "space_group": "R-3", "property": "electric field gradients and quadrupole couplings", "method": {"name": "r²SCAN", "program": "dft", "known_error": "In our tests on 74 crystals, 83 quadrupole couplings of various elements lay typically 10% from the measured ones, and within 25% four times in five, though small ones can be far off."}, "notes": ["The gradients are for atoms at rest. Vzz is the tensor's principal value of largest size. A coupling is the size of eQVzz/h, for the isotope's tabulated quadrupole moment Q (Stone, IAEA, INDC(NDS)-0833, 2021). A site's number counts its element's sites in the structure's order."], "caution": "Some of these results are doubtful; see the notes after them.", "structure": {"cell": {"a": 9.2, "c": 11.548}, "sites": [["La", "3a", 0, 0, 0], ["Mo", "18f", 0.0153, 0.1734, 0.4045], ["S", "6c", 0, 0, 0.2446], ["S", "18f", 0.0038, 0.3761, 0.2508]], "relaxed_in": "r²SCAN", "starting_structure": "a calculated one from the Materials Project"}, "values": {"sites": {"La": {"Vzz_1e21_V_per_m2": -13.0, "asymmetry": 0.0, "Vzz_axis": "along c (towards a neighbouring S)", "isotope": "139La", "quadrupole_coupling_size_MHz": 64.6, "highest_NQR_line_MHz": 13.8}, "Mo": {"Vzz_1e21_V_per_m2": -3.28, "asymmetry": 0.7, "isotope": "95Mo", "quadrupole_coupling_size_MHz": 1.74, "highest_NQR_line_MHz": 0.485}, "S1": {"Vzz_1e21_V_per_m2": 0.55, "asymmetry": 0.0, "isotope": "33S", "quadrupole_coupling_size_MHz": 0.923, "highest_NQR_line_MHz": 0.462}, "S2": {"Vzz_1e21_V_per_m2": -3.39, "asymmetry": 0.57, "isotope": "33S", "quadrupole_coupling_size_MHz": 5.68, "highest_NQR_line_MHz": 2.99}}}, "ground_state": {"method": "r²SCAN", "program": "dft", "energy_above_hull_meV_per_atom": 0, "magnetic_order": "none"}, "notes_on_the_results": {"notes": ["At Mo, S1 and S2, a coarser mesh of k-points may change the gradient by up to a quarter, or by 0.04 × 10²¹ V/m² where it is small.", "The remaining notes are on the crystal's structure and ground state.", "The ground state's Fermi level lies about 0.2 eV below a gap of about 1.1 eV, with 1 hole between them for every 15 atoms."]}, "run_times": {"this_property": ["r²SCAN single point with electric field gradients, 2 runs (15 atoms): 8 s (432 k-points) and 18 s (686 k-points) on 16 vCPUs (AMD EPYC)."]}}